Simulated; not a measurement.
{"formula": "TlLaGeSe4", "space_group": "Pbca", "property": "point defect", "of": {"defect": "Pb on Tl's site"}, "method": {"name": "r²SCAN+rVV10 supercell at one k-point, searched from several starting structures in PBEsol, corrected for its size, and set against HSE06's band edges", "program": "VASP 6.6.1, with our DFT code for the band edges and the permittivity, and pydefect 0.10.1 for the correction"}, "notes": ["Charges from +1 to −1 were calculated, in a supercell of 112 atoms whose images lie 13.6 Å apart. There, at one mean-value k-point, away from Γ, VASP relaxed eleven defect structures with PBEsol, and then, with r²SCAN+rVV10, the best at each charge that the defect held. A relaxation stops, often at its first step in the second functional, once it is predicted to gain under 4 meV more in the first or 8 meV in the second, and that gain is counted. One that runs out of steps may have up to 50 meV left. The size correction (after Kumagai and Oba) uses a static permittivity taken as 14.4 to 19.1 by axis. In our DFT code's perturbation theory with r²SCAN a polar vibration is too near zero in frequency to fix the permittivity, and that vibration is taken as real and very soft.", "Spin–orbit coupling is left out, and could move a level in the 6p shell of Pb by half an eV or more, though hardly one in its 6s shell.", "Only the nearest neighbours are listed, so longer bonds may be left out.", "The remaining notes are on the crystal's structure and ground state.", "The gap in r²SCAN+rVV10 is typically 20 to 30% too narrow, by our tests.", "With spin–orbit coupling a gap in r²SCAN+rVV10 is usually too narrow, so it needn't be nearer the real one than the gap without."], "caution": "Some of these results are doubtful; see the notes after them.", "values": {"host_band_gap_eV": 1.99, "stable_charges": [1, -1], "further_charges_may_be_stable": true, "transition_levels": [{"charges": "+1/-1", "above_valence_band_eV": 1.53, "below_conduction_band_eV": 0.46}], "formation_energy_with_fermi_level_at_valence_band_top_eV": {"+1": -0.44, "-1": 2.61}, "formation_energy_with_fermi_level_in_mid_gap_eV": 0.55, "growth_for_these_energies": {"favours_the_defect": "most", "chemical_potentials_from_elements_at_0_K_eV": {"Pb": -0.85, "Tl": -0.72}, "in_equilibrium_with": ["elemental Ge", "solid La₆Ge₃Se₁₄ (structure by analogy)", "solid PbSe from the Materials Project", "solid Pb₂Ge₂Se₅ (structure by analogy)"]}}, "structure": {"cell": {"a": 7.132, "b": 19.116, "c": 11.54}, "sites": [["Tl", "8c", 0.1695, 0.1969, 0.2476], ["La", "8c", 0.2277, 0.0664, 0.8935], ["Ge", "8c", 0.2158, 0.1134, 0.5564], ["Se", "8c", 0.0331, 0.685, 0.0015], ["Se", "8c", 0.0726, 0.5844, 0.4069], ["Se", "8c", 0.0932, 0.6605, 0.7031], ["Se", "8c", 0.1232, 0.0047, 0.6411]], "relaxed_in": "r²SCAN+rVV10", "starting_structure": "a measured one from the Crystallography Open Database"}, "ground_state": {"method": "r²SCAN+rVV10", "program": "our DFT code", "energy_above_hull_meV_per_atom": 0, "magnetic_order": "none"}, "notes_on_the_results": {"notes": ["Aligned by the mean electrostatic potential, HSE06's valence-band top lies 0.20 eV below r²SCAN+rVV10's, and its conduction-band bottom 0.18 eV above r²SCAN+rVV10's, whose gap is 1.61 eV with the supercell's settings. These values leave out spin–orbit coupling, which narrows the ground state's gap by 0.13 eV. Unless it is said below, a deep level stays put while those edges move, so its depth changes by that edge's shift.", "The level (+1/−1) is where those two charges cross, but the charge 0 may be stable between them, since the search for a trapped electron found only one that has at most a quarter of its orbital on any one atom, and whose depth this method can't give. The charge of −1 may not be stable at all, since the state at a charge of 0 may lie lower.", "At a charge of +1, it has 6 Se at 2.97 to 3.91 Å, 1 Tl at 3.59 Å and 1 Ge at 3.81 Å, where Tl had 7 Se at 3.24 to 3.93 Å, 2 Tl at 3.57 Å and 1 Ge at 3.92 Å (of which 1 Tl is now 3.81 Å away and 1 Se is now 3.77 Å away). At a charge of −1, it has 5 Se at 2.73 to 3.29 Å and 1 Tl at 3.35 Å, where Tl had 7 Se at 3.24 to 3.93 Å, 2 Tl at 3.57 Å and 1 Ge at 3.92 Å (of which 1 Tl is now 4.02 Å away, 1 Ge is now 4.67 Å away and 2 Se are now 3.50 to 4.34 Å away), and lies 1.0 Å off the site.", "These further numbers aren't settled. A state at a charge of 0 isn't counted, since a carrier might trap itself more deeply. If it is counted, then by r²SCAN+rVV10's own states, at +1, 0 and −1, the metastable (+1/0) lies 0.23 eV below the conduction-band bottom. A carrier in a wide orbital is counted from its band edge there, and moves with it from r²SCAN to HSE06. The energy of an electron in a wide orbital depends on the cell. At its one k-point, the perfect crystal's lowest empty level lies 0.00 eV above the conduction-band bottom. At a charge of 0 the search for a trapped electron found one that is bound by 0.25 eV, but only 18% of it lies on its leading atom. The distortion that traps the electron costs 0.32 eV, so that its light would peak at 1.42 eV.", "With the Fermi level less than 0.44 eV above the valence-band top its energy is below zero, so it would form until it had pushed the Fermi level back.", "The remaining notes are on the crystal's structure and ground state.", "The ground state's band edges weren't searched for again with spin–orbit coupling, so its gap with that may be too wide."], "on_the_method": {"known_error": "Twenty donors' levels were 0.15 eV from measured ones on average, but the seven deeper than 0.1 eV were 0.4 off and the worst 1.4; formation energies were 0.5 eV off for Schottky and Frenkel pairs, nearly all in halides, and a like calculation of neutral oxygen vacancies was 0.8 eV off."}}, "run_times": {"this_property": ["Our DFT code, r²SCAN single point (56 atoms, 6 k-points): 1.7 min on 4 vCPUs (Intel Xeon).", "Our DFT code, r²SCAN single point (56 atoms, 30 k-points): 59 s on 16 vCPUs (Intel Xeon).", "Our DFT code, r²SCAN single point with band energies, 5 runs (56 atoms): from 33 s (6 k-points, bands at 23 k-points) to 1.8 min (6 k-points, bands at 42 k-points) on 16 vCPUs, summing to 4.8 min.", "Our DFT code, HSE06 single point with band energies (56 atoms, 4 k-points, bands at 3 k-points): 17 min on 32 vCPUs (Intel Xeon).", "Our DFT code, r²SCAN DFPT Γ-point phonons, permittivity and Born charges with their ground state (56 atoms, 12 k-points, further k-points of its own for the field's response): 16 min on 16 vCPUs (Intel Xeon).", "pydefect, finite-size charge corrections, 15 runs: 2 to 5 s each on 4 vCPUs (AMD EPYC), summing to 36 s.", "Its runs, timed or not, include those on the perfect crystal, and any on an element, but not those behind its hull of competing phases."]}}